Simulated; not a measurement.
{"formula": "HgHfF6", "space_group": "R-3", "property": "refractive index and optical absorption", "method": {"name": "r²SCAN by independent particles, moved to HSE06's gap, without excitons, local fields, phonons or spin–orbit coupling", "program": "dft", "known_error": "In our tests on 54 crystals with direct gaps over 1.2 eV, it missed the refractive index measured below the gap by 3% on average, while Abbe numbers were about a quarter too high, and absorption near the edge was often only half the measured."}, "notes": ["If p, d or f levels of Hg form a band edge, spin–orbit coupling mixes them, which can brighten a weak or forbidden transition, though not one that parity forbids.", "The onsets rest on HSE06's gap, which is too narrow in such halides, and leave out excitons, which lower a real edge and so take back part of that error. In our tests on five, that gap lay from 1.5 eV under the measured edge of absorption to 0.3 above it.", "The remaining notes are on the crystal's structure and ground state.", "The gap of a halide in r²SCAN is typically 25 to 35% too narrow, by our tests.", "With spin–orbit coupling a gap in r²SCAN is usually too narrow, so it needn't be nearer the real one than the gap without."], "caution": "Some of these results are doubtful; see the notes after them.", "values": {"refractive_index_at_long_wavelengths": 1.53, "electronic_permittivity": 2.34, "refractive_index_at_589_nm": 1.54, "refractive_index_at_589_nm_by_polarisation": {"across c": 1.53, "along c": 1.55}, "birefringence_at_long_wavelengths": 0.017, "birefringence_at_589_nm": 0.019, "abbe_number": 62, "onset_of_direct_absorption_at_1_per_μm_eV": 6.26, "onset_above_band_gap_eV": 0.6, "onset_of_direct_absorption_at_10_per_μm_eV": 6.66, "direct_absorption_at_589_nm_per_μm": 0, "efficiency_of_an_ideal_solar_cell_0.5_μm_thick_by_direct_absorption_percent": 0.0}, "structure": {"cell": {"a": 5.397, "c": 15.476}, "sites": [["Hg", "3a", 0, 0, 0], ["Hf", "3b", 0, 0, 0.5], ["F", "18f", 0.0224, 0.376, 0.2424]], "relaxed_in": "r²SCAN", "starting_structure": "a calculated one, made by putting other elements into a structure from the Materials Project or the Crystallography Open Database and relaxing it with the learned potential PET-OMat"}, "ground_state": {"method": "r²SCAN", "program": "dft", "energy_above_hull_meV_per_atom": 44, "magnetic_order": "none"}, "notes_on_the_results": {"notes": ["Every transition is moved up by 1.49 eV, which makes the least direct gap 6.26 eV, as in HSE06. The band gap in HSE06 is 5.66 eV, and without phonons nothing is absorbed between the two.", "The transition across r²SCAN's least direct gap, at Γ, is forbidden or nearly so: its Kane energy 2|p|²/m is under 0.01 eV. The first transition at that point whose mean Kane energy is 1 eV or more lies 0.71 eV higher.", "The polarisations' onsets lie close together: their spread, from where one reaches 1 per μm to where all do, is 0.01 eV.", "Up to 13 eV, the mean ε₂, smoothed by 0.1 eV, has 5 peaks, of which the lowest in energy and the most prominent are 0.61 at 6.7 eV, 1.3 at 7.7 eV, 2.0 at 9.3 eV and 5.0 at 10.7 eV.", "Spin–orbit coupling, which is left out, narrows the least direct gap by 0.15 eV, and may move the onsets by as much."]}, "run_times": {"this_property": ["HSE06 single point with band energies (8 atoms, 50 k-points, bands at 3 k-points): 21 s on 16 vCPUs (AMD EPYC 7R43).", "r²SCAN single point with independent-particle optics (8 atoms, 162 k-points, 81-point k-mesh for the optics, 77 bands, k·p interpolation between the k-points): 34 s on 4 vCPUs (Intel Xeon).", "r²SCAN single point with independent-particle optics (8 atoms, 162 k-points, 1 k-point for the optics, 22 empty bands): 15 s on 4 vCPUs (Intel Xeon).", "Together these used 8.9 vCPU-minutes."]}}